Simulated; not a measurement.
{"formula": "KIO3", "space_group": "R3m", "property": "the electronic and static permittivities, Born charges and optical vibrations at Γ", "method": {"name": "the dielectric response, starting from the crystal as relaxed in r²SCANh", "program": "our DFT code", "run_in": "r²SCANh", "as_run": ["Our DFT code calculated the response to a field and the vibrations at Γ by perturbation theory in r²SCANh, for the relaxed crystal."], "by_quantity": ["birefringence: r²SCANh, of the electrons alone, at long wavelengths; in size", "refractive index: r²SCANh, of the electrons alone, at long wavelengths"], "in_general": "Perturbation theory gives the electronic permittivity and, except in most magnets, the Born charges. Where it can't take the ground state's functional, another stands in. Harmonic vibrations give the ions' part. Against measurements, r²SCAN's electronic permittivity was typically 5% off (HSE06's 2%), at worst 31% high or 66% low, and the top frequency 3%. Across 120 crystals, r²SCAN's static permittivity was typically 4% off below 20, and 21% above. Our DFT code gives the electrons' response and force constants. A repeat uses VASP. Our own scripts take slopes where runs give only forces or Berry phases, impose symmetry and sum rules, find the modes, and apply Gonze and Lee's formulas.", "caveats": ["At room temperature the crystal is triclinic, so a measurement may be of that form and not of this one."]}, "notes": ["Our DFT code calculated the response to a field and the vibrations at Γ by perturbation theory in r²SCANh, for the relaxed crystal."], "structure": {"cell": {"a": 6.25, "c": 7.908}, "sites": [["K", "3a", 0, 0, 0], ["I", "3a", 0, 0, 0.5051], ["O", "9b", 0.1471, 0.8529, 0.397]], "relaxed_in": "r²SCANh", "starting_structure": "a calculated one from the Materials Project"}, "values": {"electronic_permittivity": 3.21, "static_permittivity": 9.3, "refractive_index": 1.791, "birefringence": 0.131, "lowest_optical_vibration_at_Γ_in_cm⁻¹": 83, "highest_vibration_at_Γ_without_the_longitudinal_shift_in_cm⁻¹": 774, "highest_vibration_at_Γ_with_the_longitudinal_shift_in_cm⁻¹": 833}, "notes_on_the_results": {"notes": ["Electronic permittivity ε∞, with the ions held: 3.36 in the plane of a and b and 2.90 along c, with a mean of 3.21. Well below the gap and above the vibrations, the mean gives a refractive index of 1.791, and the birefringence is 0.131, with the lower index for a field along c.", "Born charges in e, as means over directions: K +1.23, I +3.70 (principal values +2.94, +4.09 and +4.09), O −1.64 (principal values −3.03, −0.96 and −0.94). For a shift and a field along c they are +1.19, +2.94 and −1.37.", "Static permittivity, with the ions free and the cell held: 10.1 in the plane of a and b and 7.61 along c, with a mean of 9.28. Of the 6.08 that the ions add to the mean, 3.58 comes from the vibration at 83 cm⁻¹ (kinetic energy 79% K and 13% O), 1.20 from that at 88 cm⁻¹ (82% K and 12% I) and 0.61 from that at 736 cm⁻¹ (87% O and 13% I). The polar vibrations' mean frequency, weighted by what each adds and taken over inverse squares, is 94 cm⁻¹.", "Optical vibrations at Γ, without the longitudinal shift, in cm⁻¹: 83* (×2), 88*, 106, 163* (×2), 297* (×2), 344*, 736* (×2), 774*. Those marked * are infrared-active. The lowest one's kinetic energy is 79% K and 13% O, and the highest one's 92% O. With the field that a long polar wave brings, the highest frequency in any direction is 833 cm⁻¹, and that vibration's kinetic energy is 86% O and 13% I."]}, "run_times": {"this_calculation": ["Our DFT code, r²SCANh DFPT Γ-point phonons with their ground state (5 atoms, 108 k-points): 2.5 min on 16 vCPUs (AMD EPYC).", "Our DFT code, r²SCANh single point (5 atoms, 32 k-points): 4 s on 16 vCPUs (AMD EPYC).", "Our DFT code, r²SCANh DFPT permittivity and Born charges with their ground state, 2 runs (5 atoms): 39 s (32 k-points) and 77 s (108 k-points) on 16 vCPUs.", "Together these used 72 vCPU-minutes."]}}